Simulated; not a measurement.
{"formula": "Ag2MnGeS4", "space_group": "Pna2_1", "property": "refractive index and optical absorption", "method": {"name": "r²SCAN by independent particles, moved to HSE06's gap, without excitons, local fields, phonons or spin–orbit coupling", "program": "dft", "known_error": "We have no test on magnets, and in our tests on 54 other crystals with direct gaps over 1.2 eV, it missed the refractive index measured below the gap by 3% on average."}, "notes": ["In a magnet one shift for all transitions is crude, and those within an ion's own shell, which colour many such crystals, are missing.", "The onsets share the error of HSE06's gap. In our tests on eight chalcogenides of divalent manganese, HSE06 missed the measured gap by 0.3 eV on average, and was about 1 eV too narrow in the one oxide.", "The remaining notes are on the crystal's structure and ground state.", "r²SCAN can choose the wrong magnetic order, or give one to a crystal that really has none."], "caution": "The crystal's structure or ground state is in some doubt; see the notes after the results.", "structure": {"cell": {"a": 13.54, "b": 7.969, "c": 6.56}, "sites": [["Ag", "4a", 0.0746, 0.2415, 0], ["Ag", "4a", 0.1601, 0.9904, 0.4867], ["Mn", "4a", 0.1613, 0.4852, 0.4991], ["Ge", "4a", 0.0901, 0.737, 0.0037], ["S", "4a", 0.0659, 0.2468, 0.6117], ["S", "4a", 0.0962, 0.7295, 0.6641], ["S", "4a", 0.1635, 0.5104, 0.1314], ["S", "4a", 0.1668, 0.9713, 0.1046]], "relaxed_in": "r²SCAN", "starting_structure": "a guess, made by putting other elements into another crystal's structure, and relaxing or resizing it with learned potentials"}, "values": {"refractive_index_at_long_wavelengths": 2.44, "electronic_permittivity": 5.93, "refractive_index_at_589_nm": 2.63, "refractive_index_at_589_nm_by_polarisation": {"along a": 2.61, "along b": 2.62, "along c": 2.65}, "birefringence_at_long_wavelengths": 0.038, "birefringence_at_589_nm": 0.039, "abbe_number": null, "onset_of_direct_absorption_at_1_per_μm_eV": 2.46, "onset_above_band_gap_eV": 0.13, "onset_of_direct_absorption_at_10_per_μm_eV": 3.14, "direct_absorption_at_589_nm_per_μm": 0, "efficiency_of_an_ideal_solar_cell_0.5_μm_thick_by_direct_absorption_percent": 13.1}, "ground_state": {"method": "r²SCAN", "program": "dft", "energy_above_hull_meV_per_atom": 0, "magnetic_order": "antiferromagnetic"}, "notes_on_the_results": {"notes": ["Every transition is moved up by 0.81 eV, which makes the least direct gap 2.33 eV, as in HSE06. That is also its band gap.", "The transition across r²SCAN's least direct gap, at Γ, is weak: its Kane energy 2|p|²/m is 0.97 eV, as a mean over polarisations (0.04 along a, 2.7 along b and 0.17 along c). That is summed over the 2 transitions within about 0.03 eV of the lowest. The first transition at that point whose mean Kane energy is 1 eV or more lies 0.14 eV higher.", "Some polarisation reaches 1 per μm at 2.38 eV, and at 2.49 eV all of them do, a spread of 0.11 eV. By axis, it is first reached at 2.48 eV along a, 2.38 eV along b and 2.49 eV along c.", "Up to 9 eV, the mean ε₂, smoothed by 0.1 eV, has a peak of 7.5 at 7.7 eV.", "The mean index rises by 0.2308 from 656 to 486 nm, for an Abbe number of 7.0, which doesn't count, since the crystal absorbs at or near those wavelengths.", "Sunlight (AM1.5G) offers 8.5 mA/cm² above the band gap of 2.33 eV, of which a film 500 nm thick on a mirror, with no reflection at its front, absorbs 7.0. With only the radiative loss of a perfect absorber with that gap, a film's efficiency would be 13.1%.", "The remaining notes are on the crystal's structure and ground state.", "Without a U, the gap in r²SCAN of a compound with moments on an open d shell can be several times too narrow."]}, "run_times": {"this_property": ["HSE06 single point with band energies (32 atoms, 18 k-points, bands at 7 k-points, spin-polarised): 3.3 min on 32 vCPUs (Intel Xeon).", "r²SCAN single point with independent-particle optics (32 atoms, 60 k-points, 30-point k-mesh for the optics, 334 bands, k·p interpolation between the k-points, spin-polarised): 4.3 min on 16 vCPUs (Intel Xeon).", "r²SCAN single point with independent-particle optics (32 atoms, 60 k-points, 1 k-point for the optics, 73 empty bands, spin-polarised): 6.0 min on 16 vCPUs (Intel Xeon).", "Together these used 4.5 vCPU-hours."]}}